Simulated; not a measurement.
{"formula": "Mn5Co4Ru", "space_group": "P4/mmm", "property": "magnetic ground state among collinear orders", "method": {"name": "r²SCAN", "program": "dft", "known_error": "On metals of V to Ni other than oxides and halides in our tests, it told rightly whether a magnet has a net moment or is an antiferromagnet in 82 of 96, made strong magnets' net moments 14% too large on average, and gave moments to 13 of 22 that have no magnetic order. Its competing phases and elements may have used any of our builds. Put on one zero, their energies agreed within 0.13 meV per atom in nine of ten, but about one magnetic run in fifty ended in another state."}, "notes": ["The moments are spins alone, and a site's is that within a sphere whose radius is about 0.4 of its atom's shortest bond.", "A label such as Mn1 counts that element's sites, in the structure's order.", "The polarisation is averaged over about 0.1 eV.", "Moments that are too large can reverse the polarisation's sign, as they do in iron.", "r²SCAN puts the magnetic metals Cr, Fe and Co too low in energy beside many of their compounds, so one that has been made can seem unstable, most of all where that element is among its competing phases.", "In our tests r²SCAN made most magnetic metals' net moments too large, a few by over half. A weak moment can be several times too large, and even a large one may not be real.", "r²SCAN's large moments on Mn made several metals' volumes over 5% too large in our tests."], "caution": "Some of these results are doubtful; see the notes after them.", "values": {"magnetic_order": "ferrimagnetic", "kind_of_order_is_decided_in_this_method": true, "net_moment_μB_per_formula_unit": 19.48, "magnetisation_T": 1.91, "site_moments_μB": {"Mn1": 3.01, "Mn2": 3.1, "Mn3": 3.12, "Co1": 1.13, "Co2": 1.41, "Ru": -0.55}, "spin_polarisation_at_fermi_level_percent": 76, "list_of_orders": [{"order": "parallel spins on Mn1, Mn2, Mn3, Co1 and Co2 with Ru opposed", "energy_meV_per_magnetic_atom": 0}, {"order": "spins opposed in none of the Co2–Mn3 pairs at 2.46 Å, none of the Co1–Mn1 pairs at 2.46 Å, none of the Co1–Mn2 pairs at 2.47 Å, none of the Co2–Mn2 pairs at 2.48 Å and all of the Mn3–Mn3 pairs at 3.22 Å", "energy_meV_per_magnetic_atom": 17.7}, {"order": "spins opposed in none of the Co2–Mn3 pairs at 2.46 Å, none of the Co1–Mn1 pairs at 2.46 Å, all of the Co1–Mn2 pairs at 2.47 Å, none of the Co2–Mn2 pairs at 2.48 Å and none of the Mn3–Mn3 pairs at 3.22 Å", "energy_meV_per_magnetic_atom": 71}, {"order": "spins opposed in all of the Co2–Mn3 pairs at 2.46 Å, none of the Co1–Mn1 pairs at 2.46 Å, none of the Co1–Mn2 pairs at 2.47 Å, none of the Co2–Mn2 pairs at 2.48 Å and none of the Mn3–Mn3 pairs at 3.22 Å", "energy_meV_per_magnetic_atom": 97}]}, "structure": {"cell": {"a": 2.863, "c": 14.515}, "sites": [["Mn", "1a", 0, 0, 0], ["Mn", "2g", 0, 0, 0.1943], ["Mn", "2g", 0, 0, 0.3889], ["Co", "2h", 0.5, 0.5, 0.0969], ["Co", "2h", 0.5, 0.5, 0.293], ["Ru", "1d", 0.5, 0.5, 0.5]], "relaxed_in": "r²SCAN", "starting_structure": "a calculated one from the Alexandria database"}, "ground_state": {"method": "r²SCAN", "program": "dft", "energy_above_hull_meV_per_atom": 57}, "notes_on_the_results": {"notes": ["By their coarse meshes of k-points, the list's energies can be several meV off.", "This is the lowest state found from 41 collinear starts. The list's distances and energies, per Mn or Co atom, are from rougher runs with fewer k-points, on the structure relaxed from parallel spins. With the two compared states relaxed and with the full k-points, the best other state whose large spins aren't parallel lies 17.8 meV per Mn or Co atom higher. The list leaves out further states, from +75 up."]}}